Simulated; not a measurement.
{"formula": "V3Ir4Zn", "space_group": "P4/mmm", "property": "orbital make-up of the electronic states", "method": {"name": "r²SCAN, with Löwdin's projections of the states", "program": "our DFT code", "known_error": "In our tests on 61 crystals, our DFT code and VASP agreed within 0.05 eV on a centre and 1 point on a share nine times in ten, but another choice of orbitals often changes a share by 10 to 60% of itself, and typically moves a centre by 0.1 eV, or by 0.3 for an early metal's d and 0.7 for a metal's p."}, "notes": ["Our DFT code projects the states on free atoms' orbitals, made orthogonal by Löwdin's method, and our own script averages over energy, so counts and shares are approximate.", "A shell's centre is the mean energy of the middle 80% of its filled states, over all its element's atoms, and its marks are the means around their 10% and 90% points. Its count includes its share of the bonds, so a formally empty shell has one too.", "In our tests against measurement (in arXiv:1505.05245 and arXiv:2007.11150), r²SCAN put the d states of Zn and Cd 1.6 to 3.2 eV too high.", "Energies are from the Fermi level, and states are counted down to −12 eV, or −17 for V 3d and Zn 3d. A shell may have gaps between its marks, so its centre is a mean and needn't be a level. Weight in a distant band can pull a mark far out, and the centre too.", "Densities of states are of both spins, and are converged to about 5%, except beside narrow peaks and in dips. Those at the Fermi level are averaged over about 0.1 eV, so beside a steep edge they take in its tail.", "The rest of the states lies in shells that aren't named, such as most elements' outer s, or in no orbital, as between the atoms. Most metals' empty p shells aren't projected on, so their neighbours' counts and shares take in part of that weight.", "These states are calculated without spin–orbit coupling, which would split Ir 5d.", "The remaining notes are on the crystal's structure and ground state.", "r²SCAN can give a metal moments that are too large, or that the real one lacks, and can choose the wrong order."], "caution": "The crystal's structure or ground state is in some doubt; see the notes after the results.", "values": {"filled_shells": {"V 3d": {"electrons_per_atom": 3.8, "centre_eV": -2.43, "lower_mark_eV": -5.2, "upper_mark_eV": -0.4}, "Ir 5d": {"electrons_per_atom": 8.0, "centre_eV": -3.42, "lower_mark_eV": -5.6, "upper_mark_eV": -1.2}, "Zn 3d": {"electrons_per_atom": 10.0, "centre_eV": -7.28, "lower_mark_eV": -7.7, "upper_mark_eV": -6.0}}, "states_at_the_fermi_level_per_eV_per_atom": 0.62, "mean_states_per_eV_per_atom_in_ranges_from_the_fermi_level": {"−1.5 to 0 eV": 0.83, "−0.3 to 0 eV": 0.61, "0 to 0.3 eV": 0.65, "0 to 1.5 eV": 0.9}, "shares_at_the_fermi_level_percent": {"V 3d": 57, "Ir 5d": 32, "the rest": 11}, "states_at_the_fermi_level_per_eV_per_atom_of_its_element": {"V 3d": 0.94, "Ir 5d": 0.39, "Zn 3d": 0.013}}, "structure": {"cell": {"a": 2.794, "c": 14.092}, "sites": [["V", "1a", 0, 0, 0], ["V", "2g", 0, 0, 0.2551], ["Ir", "2h", 0.5, 0.5, 0.1246], ["Ir", "2h", 0.5, 0.5, 0.3719], ["Zn", "1b", 0, 0, 0.5]], "relaxed_in": "r²SCAN", "starting_structure": "a calculated one from the Alexandria database"}, "ground_state": {"method": "r²SCAN", "program": "our DFT code", "energy_above_hull_meV_per_atom": 25, "magnetic_order": "antiferromagnetic", "kind_of_order_is_decided_in_this_method": false}, "notes_on_the_results": {"notes": ["Within 1.5 eV of the Fermi level the density of states, per eV and atom and averaged over about 0.1 eV, is highest (1.31) at the upper end of that range. Within 1.5 eV of the Fermi level it is lowest (0.59) at −0.10 eV.", "The remaining notes are on the crystal's structure and ground state.", "The magnetic order is undecided, since the lowest states are too close to rank with confidence.", "In its magnetic order, a distortion strains the crystal by up to 0.2% and shifts atoms by up to 0.03 Å, which is averaged out in the structure that is given."]}, "run_times": {"this_property": ["Our DFT code, r²SCAN single point with density of states (32 atoms, 156 k-points, 690-point k-mesh for the density of states, spin-polarised): 5.4 min on 16 vCPUs (AMD EPYC)."]}}